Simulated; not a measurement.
{"formula": "Na2LuMoO4(PO4)", "space_group": "Ibca", "property": "point defect", "of": {"defect": "Zr on Lu's site"}, "method": {"name": "HSE06 supercell at one k-point, with the atoms held where r²SCAN left them after a search in PBEsol, and corrected for its size", "program": "VASP 6.6.1, with our DFT code for the band gap and the permittivities, and pydefect 0.10.1 for the correction"}, "notes": ["Charges from +1 to −1 were calculated, in a supercell of 104 atoms whose images lie 11.3 Å apart. There, at one mean-value k-point, away from Γ, VASP relaxed eleven defect structures with PBEsol, and then, with r²SCAN, the best at each charge that the defect held. A relaxation stops, often at its first step in the second functional, once it is predicted to gain under 4 meV more in the first or 8 meV in the second, and that gain is counted. One that runs out of steps may have up to 50 meV left. The size correction (after Kumagai and Oba) uses a static permittivity of 6 to 26 by axis.", "Only the nearest neighbours are listed, so longer bonds may be left out.", "In such a compound of Mo, HSE06's gap may be too wide as well as too narrow, and the levels' depths err with it.", "The remaining notes are on the crystal's structure and ground state.", "In a wide-gap oxide of Ti, V, Nb, Ta, Mo or W, the gap in r²SCAN is typically 0 to 15% below the measured edge of absorption, by our tests."], "caution": "Some of these results are doubtful; see the notes after them.", "structure": {"cell": {"a": 6.772, "b": 11.962, "c": 17.936}, "sites": [["Na", "16f", 0.0077, 0.0588, 0.1536], ["Lu", "8d", 0.25, 0.3207, 0], ["Mo", "8e", 0, 0.25, 0.3239], ["P", "8d", 0.25, 0.0676, 0], ["O", "16f", 0.0387, 0.1296, 0.7701], ["O", "16f", 0.0728, 0.1482, 0.0069], ["O", "16f", 0.214, 0.2278, 0.3802], ["O", "16f", 0.2402, 0.009, 0.5684]], "relaxed_in": "r²SCAN", "starting_structure": "a calculated one from the Materials Project"}, "values": {"host_band_gap_eV": 5.71, "stable_charges": [1, 0], "further_charges_may_be_stable": true, "transition_levels": [{"charges": "+1/0", "above_valence_band_eV": 4.77, "below_conduction_band_eV": 0.94}]}, "ground_state": {"method": "r²SCAN", "program": "our DFT code", "energy_above_hull_meV_per_atom": 19, "magnetic_order": "none"}, "notes_on_the_results": {"notes": ["VASP then ran HSE06 on two of the defect's structures and on the perfect cell, with the atoms held. Those are the states that were stable in r²SCAN or might become so, with any other spin that lay lowest in PBEsol but that neither of the two could hold, and the hybrid hasn't tested any other charge. The valence-band top is the perfect cell's highest level, moved by r²SCAN's step from its k-point to the true top, and the gap of 5.7 eV is HSE06's by our DFT code.", "As the Fermi level rises through the gap, the defect's charge goes from +1 to 0. (+1/0) lies 4.77 eV above the valence-band top and 0.94 eV below the conduction-band bottom. No negative state was found to be stable in the gap (but no starting structure put a second electron into the first one's distortion).", "Counting from the valence-band top, the study from r²SCAN's energies, in the same gap, has (+1/0) at 3.84 eV. That study's energy at a charge of 0 isn't plain r²SCAN's, whose self-interaction tends to spread a carrier. The trapped electron's energy is taken from its orbital, as calculated in the same structure without that carrier.", "At a charge of +1, it has 8 O at 2.12 to 2.33 Å, where Lu had 8 O at 2.22 to 2.39 Å. At a charge of 0, with one unpaired electron and 84% of the atoms' spin on one Mo, it has 8 O at 1.99 to 2.36 Å, where Lu had 8 O at 2.22 to 2.39 Å.", "With self-interaction taken out, the study in r²SCAN traps an electron 1.87 eV from the conduction-band bottom, at a charge of 0. Methods can differ by half an eV or more on such a carrier, even on one structure.", "Where Zr has a partly filled d or f shell, its levels are less sure, since its structures and spins come from semilocal functionals, and a hybrid too can misplace such a shell. At a charge of −1 the extra electrons spread widely from each of the search's usual starting structures that settled in PBEsol, whose conduction band lies too low. So four distorted starting structures were relaxed again at a k-point where that band lies 0.07 eV higher. None gave a settled structure with those electrons localised in the gap. A DX centre isn't ruled out."], "on_the_method": {"known_error": "Twenty donors' levels were 0.13 eV from measured ones on average, but the eight deeper than 0.1 eV were 0.3 off and the worst 1.2."}}, "run_times": {"this_property": ["Our DFT code, r²SCAN single point (52 atoms, 16 k-points): 37 s on 4 vCPUs (Intel Xeon).", "Our DFT code, HSE06 single point with band energies (52 atoms, 16 k-points, bands at 2 k-points): 4.6 min on 32 vCPUs (Intel Xeon).", "Our DFT code, r²SCAN single point with band energies (52 atoms, 45 k-points, bands at 4 k-points): 22 s on 16 vCPUs (Intel Xeon).", "Our DFT code, r²SCAN DFPT Γ-point phonons, permittivity and Born charges with their ground state (52 atoms, 16 k-points, further k-points of its own for the field's response): 9.2 min on 16 vCPUs (Intel Xeon).", "pydefect, finite-size charge corrections, 16 runs: 2 to 4 s each on 4 vCPUs, summing to 42 s.", "Its runs, timed or not, include those on the perfect crystal, and the semilocal search for the defect's structures."]}}